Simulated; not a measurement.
{"formula": "NbRh", "space_group": "Pmma", "property": "electric field gradients and quadrupole couplings", "method": {"name": "r²SCAN", "program": "dft", "known_error": "In our tests on 74 crystals, 83 quadrupole couplings of various elements lay typically 10% from the measured ones, and within 25% four times in five, though small ones can be far off."}, "notes": ["The gradients are for atoms at rest. Vzz is the tensor's principal value of largest size. A coupling is the size of eQVzz/h, for the isotope's tabulated quadrupole moment Q (Stone, IAEA, INDC(NDS)-0833, 2021).", "The remaining notes are on the crystal's structure and ground state.", "A real form can lie above another if it is made at high pressure or temperature. DFT can also misrank two forms, as r²SCAN puts rutile above anatase, and hcp Co above bcc."], "caution": "Some of these results are doubtful; see the notes after them.", "structure": {"cell": {"a": 4.563, "b": 2.816, "c": 4.894}, "sites": [["Nb", "2e", 0.25, 0, 0.1992], ["Rh", "2f", 0.25, 0.5, 0.6884]], "relaxed_in": "r²SCAN", "starting_structure": "a measured one from the Crystallography Open Database"}, "values": {"sites": {"Nb": {"Vzz_1e21_V_per_m2": 0.7, "asymmetry": 0.9, "Vzz_axis": "along c", "isotope": "93Nb", "quadrupole_coupling_size_MHz": 5.38, "highest_NQR_line_MHz": 0.835}, "Rh": {"Vzz_1e21_V_per_m2": -3.32, "asymmetry": 0.78}}}, "ground_state": {"method": "r²SCAN", "program": "dft", "energy_above_hull_meV_per_atom": 25, "magnetic_order": "none", "kind_of_order_is_decided_in_this_method": false}, "notes_on_the_results": {"notes": ["By Löwdin's projections, Nb's d orbitals hold 4.22 electrons, and dxy + dx²−y² − (dxz + dyz)/2 − dz² is +0.13, with z along the axis of Vzz. These counts move charge from anions to cations, so they compare only between sites with like neighbours, and to about 0.03 electron. A positive imbalance makes Vzz more positive, but uneven p orbitals, which aren't counted, often outweigh it.", "At Rh, a coarser mesh of k-points may change the gradient by up to a quarter, or by 0.04 × 10²¹ V/m² where it is small.", "Where the asymmetry is near 1, Vzz's sign and axis say little.", "The remaining notes are on the crystal's structure and ground state.", "Another structure of this formula, a measured one (COD 2310202) in space group P4/mmm, lies 25 meV per atom below the crystal."]}, "run_times": {"this_property": ["r²SCAN single point with electric field gradients, 2 runs (4 atoms): 11 s (15,232 k-points) and 14 s (6,048 k-points) on 16 vCPUs (AMD EPYC).", "r²SCAN single point (4 atoms, 3,366 k-points): 25 s on 4 vCPUs (Intel Xeon).", "Together these used 8.3 vCPU-minutes."]}}